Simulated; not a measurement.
{"series": "A molecule breaks one of a surface atom's bonds (the etchant: HF; the proton's relay: a group of the surface; the surface: β-Si₃N₄(0001) with 6.0 NH₂ and 6.0 NH per nm²; the site: 1; the bond: to *NH (a back bond); the atom's bonds to the solid: 3)", "what_changes": "the atom's end groups", "about": "These values are gathered from the members' own records, and the series may have further members that aren't given here. A pair of members is compared in the methods that have both. The methods disagree on it if two put it in opposite orders, each by more than any stated margin, and it's otherwise too close to tell if one is within that margin. Signs are counted likewise. A percentage is null where the mean size is within the margin. Agreement between methods doesn't show that they're right.", "quantities": [{"quantity": "the barrier from the lowest earlier minimum on the surface to the saddle, in eV", "methods_and_checks": ["Plane-wave PAW DFT on slabs in the DFT code, with no zero-point terms. A learned potential proposed the structures, r²SCAN+rVV10 converged them, and any other method is a single point on those. Where 17 saddles from the same search were set against experiments, mostly for small molecules on silicon and metals, r²SCAN+rVV10's energy from the gas was off by 0.38 eV on average (70% of their mean size), and too low in 16. Against seven measured activation energies of eliminations from silanes, halodisilanes and germanes in the gas, r²SCAN+rVV10 with zero-point terms was off by 0.18 eV on average (8%), and missed our mark on the changes between like reactions (0.28 eV off, or about 100% of their mean size). On those molecules ωB97M-V (7%) and CCSD(T) (5%) met our marks. The highest step of one atom's removal didn't predict the measured activation energies of eight whole etches of Si and SiO₂, and missed our mark. Three of those, all by halogens or their atoms, had a stage for which no path to a stable product was found, and the other five were off by 0.8 eV on average (about 80%). RPBE has no dispersion term, so can put a state that dispersion binds, as it does a large adsorbed molecule, far too high. The methods' agreement is therefore also counted without it. A value “on a cluster” is a hybrid's on the slab, corrected to the named method on a cluster that is cut from it, and so isn't independent of that hybrid's."], "members": [{"member": "(NH₂)", "note": "Its own record lists a doubt. The bond may stay as a dative one, so this is an addition across it.", "r²SCAN+rVV10": 1.3, "CCSD(T) on a cluster": 1.39, "HSE06-D3(BJ)": 1.42, "rev-vdW-DF2": 1.33, "RPBE": 1.66, "ωB97M-V": 1.29}, {"member": "F", "note": "Its own record lists a doubt. The bond may stay as a dative one, so this is an addition across it.", "r²SCAN+rVV10": 1.33, "CCSD(T) on a cluster": 1.49, "HSE06-D3(BJ)": 1.4, "rev-vdW-DF2": 1.32, "RPBE": 1.53, "ωB97M-V": 1.44}], "agreement": {"margin": 0.03, "all methods but CCSD(T) on a cluster and RPBE": {"on_each_member's_sign": {"agree": 2, "disagree": 0}, "on_each_pair's_order": {"agree": 0, "disagree": 0, "too_close_to_tell": 1}}, "all methods": {"on_each_member's_sign": {"agree": 2, "disagree": 0}, "on_each_pair's_order": {"agree": 0, "disagree": 1}}, "HSE06-D3(BJ) against r²SCAN+rVV10": {"on_each_member's_sign": {"agree": 2, "disagree": 0}, "on_each_pair's_order": {"agree": 0, "disagree": 0, "too_close_to_tell": 1}, "mean_difference": 0.095, "mean_absolute_difference_as_percent_of_the_mean_size": 7.2, "mean_absolute_difference_in_changes_between_members_as_percent_of_their_mean_size": 166.7}, "rev-vdW-DF2 against r²SCAN+rVV10": {"on_each_member's_sign": {"agree": 2, "disagree": 0}, "on_each_pair's_order": {"agree": 0, "disagree": 0, "too_close_to_tell": 1}, "mean_difference": 0.01, "mean_absolute_difference_as_percent_of_the_mean_size": 1.5, "mean_absolute_difference_in_changes_between_members_as_percent_of_their_mean_size": 133.3}, "ωB97M-V against r²SCAN+rVV10": {"on_each_member's_sign": {"agree": 2, "disagree": 0}, "on_each_pair's_order": {"agree": 0, "disagree": 0, "too_close_to_tell": 1}, "mean_difference": 0.05, "mean_absolute_difference_as_percent_of_the_mean_size": 4.6, "mean_absolute_difference_in_changes_between_members_as_percent_of_their_mean_size": 400.0}, "CCSD(T) on a cluster against r²SCAN+rVV10": {"on_each_member's_sign": {"agree": 2, "disagree": 0}, "on_each_pair's_order": {"agree": 0, "disagree": 0, "too_close_to_tell": 1}, "mean_difference": 0.125, "mean_absolute_difference_as_percent_of_the_mean_size": 9.5, "mean_absolute_difference_in_changes_between_members_as_percent_of_their_mean_size": 233.3}, "RPBE against r²SCAN+rVV10": {"on_each_member's_sign": {"agree": 2, "disagree": 0}, "on_each_pair's_order": {"agree": 0, "disagree": 0, "too_close_to_tell": 1}, "mean_difference": 0.28, "mean_absolute_difference_as_percent_of_the_mean_size": 21.3, "mean_absolute_difference_in_changes_between_members_as_percent_of_their_mean_size": 533.3}}}, {"quantity": "the largest rise on the whole way from the reactants to the products, any desorption included, in eV", "methods_and_checks": ["Plane-wave PAW DFT on slabs in the DFT code, with no zero-point terms. A learned potential proposed the structures, r²SCAN+rVV10 converged them, and any other method is a single point on those. Where 17 saddles from the same search were set against experiments, mostly for small molecules on silicon and metals, r²SCAN+rVV10's energy from the gas was off by 0.38 eV on average (70% of their mean size), and too low in 16. Against seven measured activation energies of eliminations from silanes, halodisilanes and germanes in the gas, r²SCAN+rVV10 with zero-point terms was off by 0.18 eV on average (8%), and missed our mark on the changes between like reactions (0.28 eV off, or about 100% of their mean size). On those molecules ωB97M-V (7%) and CCSD(T) (5%) met our marks. The highest step of one atom's removal didn't predict the measured activation energies of eight whole etches of Si and SiO₂, and missed our mark. Three of those, all by halogens or their atoms, had a stage for which no path to a stable product was found, and the other five were off by 0.8 eV on average (about 80%). RPBE has no dispersion term, so can put a state that dispersion binds, as it does a large adsorbed molecule, far too high. The methods' agreement is therefore also counted without it. A value “on a cluster” is a hybrid's on the slab, corrected to the named method on a cluster that is cut from it, and so isn't independent of that hybrid's."], "members": [{"member": "(NH₂)", "note": "Its own record lists a doubt. The bond may stay as a dative one, so this is an addition across it.", "r²SCAN+rVV10": 1.3, "CCSD(T) on a cluster": 1.39, "HSE06-D3(BJ)": 1.42, "rev-vdW-DF2": 1.33, "RPBE": 1.66, "ωB97M-V": 1.29}, {"member": "F", "note": "Its own record lists a doubt. The bond may stay as a dative one, so this is an addition across it.", "r²SCAN+rVV10": 1.33, "CCSD(T) on a cluster": 1.49, "HSE06-D3(BJ)": 1.4, "rev-vdW-DF2": 1.32, "RPBE": 1.53, "ωB97M-V": 1.44}], "agreement": {"margin": 0.03, "all methods but CCSD(T) on a cluster and RPBE": {"on_each_member's_sign": {"agree": 2, "disagree": 0}, "on_each_pair's_order": {"agree": 0, "disagree": 0, "too_close_to_tell": 1}}, "all methods": {"on_each_member's_sign": {"agree": 2, "disagree": 0}, "on_each_pair's_order": {"agree": 0, "disagree": 1}}, "HSE06-D3(BJ) against r²SCAN+rVV10": {"on_each_member's_sign": {"agree": 2, "disagree": 0}, "on_each_pair's_order": {"agree": 0, "disagree": 0, "too_close_to_tell": 1}, "mean_difference": 0.095, "mean_absolute_difference_as_percent_of_the_mean_size": 7.2, "mean_absolute_difference_in_changes_between_members_as_percent_of_their_mean_size": 166.7}, "rev-vdW-DF2 against r²SCAN+rVV10": {"on_each_member's_sign": {"agree": 2, "disagree": 0}, "on_each_pair's_order": {"agree": 0, "disagree": 0, "too_close_to_tell": 1}, "mean_difference": 0.01, "mean_absolute_difference_as_percent_of_the_mean_size": 1.5, "mean_absolute_difference_in_changes_between_members_as_percent_of_their_mean_size": 133.3}, "ωB97M-V against r²SCAN+rVV10": {"on_each_member's_sign": {"agree": 2, "disagree": 0}, "on_each_pair's_order": {"agree": 0, "disagree": 0, "too_close_to_tell": 1}, "mean_difference": 0.05, "mean_absolute_difference_as_percent_of_the_mean_size": 4.6, "mean_absolute_difference_in_changes_between_members_as_percent_of_their_mean_size": 400.0}, "CCSD(T) on a cluster against r²SCAN+rVV10": {"on_each_member's_sign": {"agree": 2, "disagree": 0}, "on_each_pair's_order": {"agree": 0, "disagree": 0, "too_close_to_tell": 1}, "mean_difference": 0.125, "mean_absolute_difference_as_percent_of_the_mean_size": 9.5, "mean_absolute_difference_in_changes_between_members_as_percent_of_their_mean_size": 233.3}, "RPBE against r²SCAN+rVV10": {"on_each_member's_sign": {"agree": 2, "disagree": 0}, "on_each_pair's_order": {"agree": 0, "disagree": 0, "too_close_to_tell": 1}, "mean_difference": 0.28, "mean_absolute_difference_as_percent_of_the_mean_size": 21.3, "mean_absolute_difference_in_changes_between_members_as_percent_of_their_mean_size": 533.3}}}, {"quantity": "the saddle's energy from the gas, in eV", "methods_and_checks": ["Plane-wave PAW DFT on slabs in the DFT code, with no zero-point terms. A learned potential proposed the structures, r²SCAN+rVV10 converged them, and any other method is a single point on those. Where 17 saddles from the same search were set against experiments, mostly for small molecules on silicon and metals, r²SCAN+rVV10's energy from the gas was off by 0.38 eV on average (70% of their mean size), and too low in 16. Against seven measured activation energies of eliminations from silanes, halodisilanes and germanes in the gas, r²SCAN+rVV10 with zero-point terms was off by 0.18 eV on average (8%), and missed our mark on the changes between like reactions (0.28 eV off, or about 100% of their mean size). On those molecules ωB97M-V (7%) and CCSD(T) (5%) met our marks. The highest step of one atom's removal didn't predict the measured activation energies of eight whole etches of Si and SiO₂, and missed our mark. Three of those, all by halogens or their atoms, had a stage for which no path to a stable product was found, and the other five were off by 0.8 eV on average (about 80%). RPBE has no dispersion term, so can put a state that dispersion binds, as it does a large adsorbed molecule, far too high. The methods' agreement is therefore also counted without it. A value “on a cluster” is a hybrid's on the slab, corrected to the named method on a cluster that is cut from it, and so isn't independent of that hybrid's."], "members": [{"member": "(NH₂)", "note": "Its own record lists a doubt. The bond may stay as a dative one, so this is an addition across it.", "r²SCAN+rVV10": 0.5, "CCSD(T) on a cluster": 0.75, "HSE06-D3(BJ)": 0.7, "rev-vdW-DF2": 0.59, "RPBE": 1.16, "ωB97M-V": 0.62}, {"member": "F", "note": "Its own record lists a doubt. The bond may stay as a dative one, so this is an addition across it.", "r²SCAN+rVV10": 0.51, "CCSD(T) on a cluster": 0.85, "HSE06-D3(BJ)": 0.69, "rev-vdW-DF2": 0.58, "RPBE": 1.13, "ωB97M-V": 0.78}], "agreement": {"margin": 0.03, "all methods but CCSD(T) on a cluster and RPBE": {"on_each_member's_sign": {"agree": 2, "disagree": 0}, "on_each_pair's_order": {"agree": 0, "disagree": 0, "too_close_to_tell": 1}}, "all methods": {"on_each_member's_sign": {"agree": 2, "disagree": 0}, "on_each_pair's_order": {"agree": 0, "disagree": 0, "too_close_to_tell": 1}}, "HSE06-D3(BJ) against r²SCAN+rVV10": {"on_each_member's_sign": {"agree": 2, "disagree": 0}, "on_each_pair's_order": {"agree": 0, "disagree": 0, "too_close_to_tell": 1}, "mean_difference": 0.19, "mean_absolute_difference_as_percent_of_the_mean_size": 37.6, "mean_absolute_difference_in_changes_between_members_as_percent_of_their_mean_size": null}, "rev-vdW-DF2 against r²SCAN+rVV10": {"on_each_member's_sign": {"agree": 2, "disagree": 0}, "on_each_pair's_order": {"agree": 0, "disagree": 0, "too_close_to_tell": 1}, "mean_difference": 0.08, "mean_absolute_difference_as_percent_of_the_mean_size": 15.8, "mean_absolute_difference_in_changes_between_members_as_percent_of_their_mean_size": null}, "ωB97M-V against r²SCAN+rVV10": {"on_each_member's_sign": {"agree": 2, "disagree": 0}, "on_each_pair's_order": {"agree": 0, "disagree": 0, "too_close_to_tell": 1}, "mean_difference": 0.195, "mean_absolute_difference_as_percent_of_the_mean_size": 38.6, "mean_absolute_difference_in_changes_between_members_as_percent_of_their_mean_size": null}, "CCSD(T) on a cluster against r²SCAN+rVV10": {"on_each_member's_sign": {"agree": 2, "disagree": 0}, "on_each_pair's_order": {"agree": 0, "disagree": 0, "too_close_to_tell": 1}, "mean_difference": 0.295, "mean_absolute_difference_as_percent_of_the_mean_size": 58.4, "mean_absolute_difference_in_changes_between_members_as_percent_of_their_mean_size": null}, "RPBE against r²SCAN+rVV10": {"on_each_member's_sign": {"agree": 2, "disagree": 0}, "on_each_pair's_order": {"agree": 0, "disagree": 0, "too_close_to_tell": 1}, "mean_difference": 0.64, "mean_absolute_difference_as_percent_of_the_mean_size": 126.7, "mean_absolute_difference_in_changes_between_members_as_percent_of_their_mean_size": null}}}, {"quantity": "the adsorption energy, in eV", "methods_and_checks": ["Plane-wave PAW DFT on slabs in the DFT code, with no zero-point terms. A learned potential proposed the structures, r²SCAN+rVV10 converged them, and any other method is a single point on those. Where 17 saddles from the same search were set against experiments, mostly for small molecules on silicon and metals, r²SCAN+rVV10's energy from the gas was off by 0.38 eV on average (70% of their mean size), and too low in 16. Against seven measured activation energies of eliminations from silanes, halodisilanes and germanes in the gas, r²SCAN+rVV10 with zero-point terms was off by 0.18 eV on average (8%), and missed our mark on the changes between like reactions (0.28 eV off, or about 100% of their mean size). On those molecules ωB97M-V (7%) and CCSD(T) (5%) met our marks. The highest step of one atom's removal didn't predict the measured activation energies of eight whole etches of Si and SiO₂, and missed our mark. Three of those, all by halogens or their atoms, had a stage for which no path to a stable product was found, and the other five were off by 0.8 eV on average (about 80%). RPBE has no dispersion term, so can put a state that dispersion binds, as it does a large adsorbed molecule, far too high. The methods' agreement is therefore also counted without it. A value “on a cluster” is a hybrid's on the slab, corrected to the named method on a cluster that is cut from it, and so isn't independent of that hybrid's."], "members": [{"member": "(NH₂)", "note": "Its own record lists a doubt. The bond may stay as a dative one, so this is an addition across it.", "r²SCAN+rVV10": -0.8, "CCSD(T) on a cluster": -0.64, "HSE06-D3(BJ)": -0.72, "rev-vdW-DF2": -0.73, "RPBE": -0.5, "ωB97M-V": -0.68}, {"member": "F", "note": "Its own record lists a doubt. The bond may stay as a dative one, so this is an addition across it.", "r²SCAN+rVV10": -0.82, "CCSD(T) on a cluster": -0.64, "HSE06-D3(BJ)": -0.72, "rev-vdW-DF2": -0.74, "RPBE": -0.4, "ωB97M-V": -0.66}], "agreement": {"margin": 0.03, "all methods but CCSD(T) on a cluster and RPBE": {"on_each_member's_sign": {"agree": 2, "disagree": 0}, "on_each_pair's_order": {"agree": 0, "disagree": 0, "too_close_to_tell": 1}}, "all methods": {"on_each_member's_sign": {"agree": 2, "disagree": 0}, "on_each_pair's_order": {"agree": 0, "disagree": 0, "too_close_to_tell": 1}}, "HSE06-D3(BJ) against r²SCAN+rVV10": {"on_each_member's_sign": {"agree": 2, "disagree": 0}, "on_each_pair's_order": {"agree": 0, "disagree": 0, "too_close_to_tell": 1}, "mean_difference": 0.09, "mean_absolute_difference_as_percent_of_the_mean_size": 11.1, "mean_absolute_difference_in_changes_between_members_as_percent_of_their_mean_size": null}, "rev-vdW-DF2 against r²SCAN+rVV10": {"on_each_member's_sign": {"agree": 2, "disagree": 0}, "on_each_pair's_order": {"agree": 0, "disagree": 0, "too_close_to_tell": 1}, "mean_difference": 0.075, "mean_absolute_difference_as_percent_of_the_mean_size": 9.3, "mean_absolute_difference_in_changes_between_members_as_percent_of_their_mean_size": null}, "ωB97M-V against r²SCAN+rVV10": {"on_each_member's_sign": {"agree": 2, "disagree": 0}, "on_each_pair's_order": {"agree": 0, "disagree": 0, "too_close_to_tell": 1}, "mean_difference": 0.14, "mean_absolute_difference_as_percent_of_the_mean_size": 17.3, "mean_absolute_difference_in_changes_between_members_as_percent_of_their_mean_size": null}, "CCSD(T) on a cluster against r²SCAN+rVV10": {"on_each_member's_sign": {"agree": 2, "disagree": 0}, "on_each_pair's_order": {"agree": 0, "disagree": 0, "too_close_to_tell": 1}, "mean_difference": 0.17, "mean_absolute_difference_as_percent_of_the_mean_size": 21.0, "mean_absolute_difference_in_changes_between_members_as_percent_of_their_mean_size": null}, "RPBE against r²SCAN+rVV10": {"on_each_member's_sign": {"agree": 2, "disagree": 0}, "on_each_pair's_order": {"agree": 0, "disagree": 0, "too_close_to_tell": 1}, "mean_difference": 0.36, "mean_absolute_difference_as_percent_of_the_mean_size": 44.4, "mean_absolute_difference_in_changes_between_members_as_percent_of_their_mean_size": null}}}, {"quantity": "the reaction energy, in eV", "methods_and_checks": ["Plane-wave PAW DFT on slabs in the DFT code, with no zero-point terms. A learned potential proposed the structures, r²SCAN+rVV10 converged them, and any other method is a single point on those. Where 17 saddles from the same search were set against experiments, mostly for small molecules on silicon and metals, r²SCAN+rVV10's energy from the gas was off by 0.38 eV on average (70% of their mean size), and too low in 16. Against seven measured activation energies of eliminations from silanes, halodisilanes and germanes in the gas, r²SCAN+rVV10 with zero-point terms was off by 0.18 eV on average (8%), and missed our mark on the changes between like reactions (0.28 eV off, or about 100% of their mean size). On those molecules ωB97M-V (7%) and CCSD(T) (5%) met our marks. The highest step of one atom's removal didn't predict the measured activation energies of eight whole etches of Si and SiO₂, and missed our mark. Three of those, all by halogens or their atoms, had a stage for which no path to a stable product was found, and the other five were off by 0.8 eV on average (about 80%). RPBE has no dispersion term, so can put a state that dispersion binds, as it does a large adsorbed molecule, far too high. The methods' agreement is therefore also counted without it. A value “on a cluster” is a hybrid's on the slab, corrected to the named method on a cluster that is cut from it, and so isn't independent of that hybrid's."], "members": [{"member": "(NH₂)", "note": "Its own record lists a doubt. The bond may stay as a dative one, so this is an addition across it.", "r²SCAN+rVV10": 0.22, "CCSD(T) on a cluster": 0.41, "HSE06-D3(BJ)": 0.41, "rev-vdW-DF2": 0.33, "RPBE": 0.87, "ωB97M-V": 0.35}, {"member": "F", "note": "Its own record lists a doubt. The bond may stay as a dative one, so this is an addition across it.", "r²SCAN+rVV10": 0.05, "CCSD(T) on a cluster": 0.28, "HSE06-D3(BJ)": 0.2, "rev-vdW-DF2": 0.16, "RPBE": 0.65, "ωB97M-V": 0.21}], "agreement": {"margin": 0.03, "all methods but CCSD(T) on a cluster and RPBE": {"on_each_member's_sign": {"agree": 2, "disagree": 0}, "on_each_pair's_order": {"agree": 1, "disagree": 0}}, "all methods": {"on_each_member's_sign": {"agree": 2, "disagree": 0}, "on_each_pair's_order": {"agree": 1, "disagree": 0}}, "HSE06-D3(BJ) against r²SCAN+rVV10": {"on_each_member's_sign": {"agree": 2, "disagree": 0}, "on_each_pair's_order": {"agree": 1, "disagree": 0}, "mean_difference": 0.17, "mean_absolute_difference_as_percent_of_the_mean_size": 125.9, "mean_absolute_difference_in_changes_between_members_as_percent_of_their_mean_size": 23.5}, "rev-vdW-DF2 against r²SCAN+rVV10": {"on_each_member's_sign": {"agree": 2, "disagree": 0}, "on_each_pair's_order": {"agree": 1, "disagree": 0}, "mean_difference": 0.11, "mean_absolute_difference_as_percent_of_the_mean_size": 81.5, "mean_absolute_difference_in_changes_between_members_as_percent_of_their_mean_size": 0.0}, "ωB97M-V against r²SCAN+rVV10": {"on_each_member's_sign": {"agree": 2, "disagree": 0}, "on_each_pair's_order": {"agree": 1, "disagree": 0}, "mean_difference": 0.145, "mean_absolute_difference_as_percent_of_the_mean_size": 107.4, "mean_absolute_difference_in_changes_between_members_as_percent_of_their_mean_size": 17.6}, "CCSD(T) on a cluster against r²SCAN+rVV10": {"on_each_member's_sign": {"agree": 2, "disagree": 0}, "on_each_pair's_order": {"agree": 1, "disagree": 0}, "mean_difference": 0.21, "mean_absolute_difference_as_percent_of_the_mean_size": 155.6, "mean_absolute_difference_in_changes_between_members_as_percent_of_their_mean_size": 23.5}, "RPBE against r²SCAN+rVV10": {"on_each_member's_sign": {"agree": 2, "disagree": 0}, "on_each_pair's_order": {"agree": 1, "disagree": 0}, "mean_difference": 0.625, "mean_absolute_difference_as_percent_of_the_mean_size": 463.0, "mean_absolute_difference_in_changes_between_members_as_percent_of_their_mean_size": 29.4}}}]}